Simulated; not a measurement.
{"formula": "Rb2TaOF5", "space_group": "I4mm", "property": "relaxed structure and formation energy", "method": {"name": "r²SCAN", "program": "dft", "known_error": "On oxides and halides in our tests, it missed measured formation enthalpies by 0.07 eV per atom and volumes by 1% on average. Its competing phases and elements may have used any of our builds. Put on one zero, their energies agreed within 0.13 meV per atom in nine of ten, but about one magnetic run in fifty ended in another state."}, "notes": ["A learned potential took the relaxation's first steps, and DFT finished it. No distortion of lower symmetry was looked for, except any that an order of spins or orbitals brings, so the crystal may be unstable against one.", "The values with spin–orbit coupling rest on a further run, with no atom moved. All the others leave it out.", "The hull is built from a list of measured and predicted phases of these elements, in the same method. Most of those were relaxed by a learned potential and then loosely by DFT, which in a few left the potential's cell as it was.", "In our tests the cohesive energies of 22 transition metals missed by 0.4 eV per atom on average, and a compound carries its elements' errors in proportion.", "A label such as F1 counts that element's sites, in the structure's order.", "The formation energy is relative to bcc Rb, bcc Ta, O₂ molecules and F₂ molecules.", "Our list of phases has no other structure of this formula, so none was compared.", "In a wide-gap oxide of Ti, V, Nb, Ta, Mo or W, the gap in r²SCAN is typically 0 to 15% below the measured edge of absorption, by our tests."], "values": {"formation_energy_eV_per_atom": -3.296, "energy_above_hull_meV_per_atom": 46, "cohesive_energy_eV_per_atom": 5.15, "band_gap_eV": 5.83, "gap_is_direct": false, "least_direct_gap_eV": 5.84, "density_g_per_cm3": 4.52, "volume_Å3_per_atom": 18.89, "magnetic_order": "none", "formation_energy_with_spin_orbit_eV_per_atom": -3.294, "band_gap_with_spin_orbit_eV": 5.75, "least_direct_gap_with_spin_orbit_eV": 5.77, "dimensions_of_bonding": 3, "is_polar": true, "nearest_neighbours_Å": {"Ta–O": 1.78, "Ta–F": 1.94, "Rb–F": 2.99}, "neighbours": {"Rb": "10 F (2 at 2.99, 4 at 3.03 and 4 at 3.36 Å) and 2 O at 3.04 Å [distorted RbF₁₀O₂ cuboctahedron]", "Ta": "1 O at 1.78 Å and 5 F (4 at 1.94 and 1 at 2.09 Å) [TaOF₅ octahedron, uneven bonds, angles 83 to 97°]", "O": "1 Ta at 1.78 Å and 4 Rb at 3.04 Å", "F1": "1 Ta at 2.09 Å and 4 Rb at 2.99 Å", "F2": "1 Ta at 1.94 Å and 4 Rb (2 at 3.03 and 2 at 3.36 Å)"}, "shortest_distances_of_other_pairs_Å": {"Rb–Ta": 3.82}, "lowest_mixture_of_other_formulas": [{"formula": "Rb2Ta2O3F6", "space_group": "Pnma", "share_of_atoms": 0.481, "formation_energy_eV_per_atom": -3.378, "structure_is_by_analogy": true}, {"formula": "Rb3TaF8", "space_group": "P6_3mc", "share_of_atoms": 0.444, "formation_energy_eV_per_atom": -3.382, "structure_is_by_analogy": true}, {"formula": "RbF", "space_group": "Fm-3m", "share_of_atoms": 0.074, "formation_energy_eV_per_atom": -2.87, "structure_is_from": "the Materials Project"}], "energy_above_that_mixture_meV_per_atom": 46}, "structure": {"cell": {"a": 5.955, "c": 9.589}, "sites": [["Rb", "4b", 0, 0.5, 0], ["Ta", "2a", 0, 0, 0.251], ["O", "2a", 0, 0, 0.4364], ["F", "2a", 0, 0, 0.033], ["F", "8c", 0.2291, 0.2291, 0.2272]], "relaxed_in": "r²SCAN", "before_relaxation": {"source": "a calculated one from the Alexandria database", "space_group": "I4mm", "cell": {"a": 6.083, "c": 9.795}, "sites": [["Rb", "4b", 0, 0.5, 0], ["Ta", "2a", 0, 0, 0.2492], ["O", "2a", 0, 0, 0.4324], ["F", "2a", 0, 0, 0.0332], ["F", "8c", 0.2268, 0.2268, 0.2255]]}}, "notes_on_the_results": {"notes": ["No moments survive from a start with parallel spins.", "The band gap is indirect, from a point near k = (0.18, 0.18, 0) to Γ. At their nearest, the two edges' k-points lie 0.27 Å⁻¹ apart. The least direct gap lies at Γ. Here k is in the reciprocal axes of the conventional cell."]}, "run_times": {"relaxation_and_ground_state": ["The learned potential PET-MAD, first guess at the structure, which DFT may not use (9 atoms): 9 s on 4 vCPUs (AMD EPYC).", "r²SCAN single point, 3 runs (9 atoms): from 8 s (32 k-points) to 17 s (245 k-points) on 4 vCPUs (Intel Xeon), summing to 38 s.", "r²SCAN relaxation (9 atoms, 75 k-points, 6 steps): 14 s on 4 vCPUs (Intel Xeon).", "r²SCAN single point with band energies, 2 runs (9 atoms, 75 k-points): 8 s (bands at 10 k-points) and 19 s (bands at 60 k-points) on 4 vCPUs (Intel Xeon).", "r²SCAN+SOC single point with band energies (9 atoms, 32 k-points, bands at 10 k-points): 23 s on 4 vCPUs (Intel Xeon).", "Together these used 7.4 vCPU-minutes."]}}